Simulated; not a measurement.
{"formula": "K2EuSi4O10F", "space_group": "P2_1/m", "property": "Bader charges", "method": {"name": "r²SCAN, with Bader's analysis of the density", "program": "our DFT code", "known_error": "In our tests on over 100 crystals, our DFT code's and VASP's mean charges of an element differed by 0.01 e in the median, and by about 0.3 e at most, in perchlorates, where our DFT code's match a calculation with all the electrons."}, "notes": ["Sites are numbered by element in the order of the structure's list, and are given only where an element's atoms differ by 0.05 e or more.", "A Bader charge is not an oxidation state: in a salt it's usually smaller, and in an alloy it also counts how the atoms share the space.", "Our own script averages the atoms' charges, and gives any maximum of the density on a bond between two like atoms of a non-metal or metalloid to those atoms.", "The remaining notes are on the crystal's structure and ground state.", "r²SCAN puts Eu's filled 4f levels too high, which narrows the gap of a compound of divalent Eu or closes it, and its volume can be 5% too small. It also binds trivalent Eu too weakly, by about 0.6 eV for each Eu atom beyond its usual error, in our test against measurement.", "Beside the open 4f shell of trivalent Ce, Eu or Yb, the gap in r²SCAN usually opens at the 4f levels, and was 4 to 8 times too narrow in our tests on five oxides.", "r²SCAN can choose the wrong magnetic order, or give one to a crystal that really has none."], "caution": "The crystal's structure or ground state is in some doubt; see the notes after the results.", "structure": {"cell": {"a": 11.667, "b": 8.538, "c": 11.836, "beta": 113.06}, "sites": [["K", "2e", 0.0095, 0.25, 0.4702], ["K", "2e", 0.0917, 0.25, 0.0823], ["K", "2e", 0.4686, 0.25, 0.0351], ["K", "2e", 0.5635, 0.25, 0.4434], ["Eu", "4f", 0.2893, 0.0054, 0.713], ["Si", "4f", 0.0069, 0.0705, 0.7553], ["Si", "4f", 0.2172, 0.5711, 0.9691], ["Si", "4f", 0.2522, 0.0722, 0.3813], ["Si", "4f", 0.3894, 0.5639, 0.2341], ["O", "2e", 0.2914, 0.25, 0.3566], ["O", "2e", 0.5862, 0.25, 0.7763], ["O", "2e", 0.8363, 0.25, 0.0369], ["O", "2e", 0.9556, 0.25, 0.7452], ["O", "4f", 0.0806, 0.0366, 0.6699], ["O", "4f", 0.0929, 0.0383, 0.9014], ["O", "4f", 0.1124, 0.0466, 0.2751], ["O", "4f", 0.2558, 0.0465, 0.5144], ["O", "4f", 0.2678, 0.5113, 0.1119], ["O", "4f", 0.3186, 0.5543, 0.9117], ["O", "4f", 0.3505, 0.5422, 0.3527], ["O", "4f", 0.4931, 0.5397, 0.7526], ["F", "2e", 0.332, 0.25, 0.79], ["F", "2e", 0.7537, 0.25, 0.3474]], "relaxed_in": "r²SCAN", "starting_structure": "a measured one from the Crystallography Open Database"}, "values": {"mean_charges_e": {"K": 0.89, "Eu": 2.22, "Si": 3.33, "O": -1.65, "F": -0.81}, "charges_of_unlike_sites_e": {"O1": -1.7, "O2": -1.7, "O3": -1.7, "O4": -1.69, "O5": -1.59, "O6": -1.69, "O7": -1.69, "O8": -1.59, "O9": -1.69, "O10": -1.59, "O11": -1.69, "O12": -1.58}, "mean_basin_volumes_Å3": {"K": 20.6, "Eu": 15.3, "Si": 2.8, "O": 18.3, "F": 16.5}}, "ground_state": {"method": "r²SCAN", "program": "our DFT code", "energy_above_hull_meV_per_atom": 0, "magnetic_order": "ferromagnetic", "kind_of_order_is_decided_in_this_method": false}, "notes_on_the_results": {"notes": ["The remaining notes are on the crystal's structure and ground state.", "Its Eu has a moment of about 6 μB, which marks it as trivalent, or nearly so. The real trivalent ion has no moment in its ground state, since its orbital moment, which is left out here, cancels its spin. r²SCAN also puts its one empty majority-spin 4f level at or just above the Fermi level, which closes any real gap or makes it far too narrow.", "The magnetic order is undecided, since the lowest states are too close to rank with confidence."]}, "run_times": {"this_property": ["Our DFT code, r²SCAN single point with Bader charges (72 atoms, 48 k-points, spin-polarised): 7.3 min on 16 vCPUs (AMD EPYC)."]}}